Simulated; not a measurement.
{"formula": "BaCaLaBiO6", "space_group": "P4_2/nnm", "property": "spin–orbit splittings at the band edges", "method": {"name": "r²SCAN with spin–orbit coupling", "program": "dft", "known_error": "In our tests on 11 semiconductors with no atom heavier than tellurium, r²SCAN's split-off energies were typically 5% under the measured ones (in Carrier and Wei, arXiv:cond-mat/0403409), while its gaps are usually too narrow, and its spin splittings have had only one test against measurement (Sakano et al., arXiv:1205.3005)."}, "notes": ["The bands, and so the gap, were made self-consistent with spin–orbit coupling, with no atom moved.", "The crystal has an inversion, which with time reversal keeps every level twofold, so no band's spins are split.", "The remaining notes are on the crystal's structure and ground state.", "The gap in r²SCAN is typically 20 to 30% too narrow, by our tests."], "caution": "The crystal's structure or ground state is in some doubt; see the notes after the results.", "structure": {"origin_choice": 2, "cell": {"a": 8.547, "c": 8.425}, "sites": [["Ba", "4c", 0.25, 0.25, 0.25], ["Ca", "4e", 0, 0, 0.5], ["La", "2a", 0.25, 0.75, 0.25], ["La", "2b", 0.75, 0.25, 0.25], ["Bi", "4f", 0, 0, 0], ["O", "8m", 0.0527, 0.9473, 0.2379], ["O", "16n", 0.0079, 0.7392, 0.5552]], "relaxed_in": "r²SCAN", "starting_structure": "a calculated one from the Materials Project"}, "values": {"r²SCAN_gap_without_the_coupling_eV": 2.85, "r²SCAN_gap_with_the_coupling_eV": 2.86, "valence_top_at": "A", "conduction_bottom_at": "Γ", "valence_spin_splitting_meV": 0, "valence_spin_splitting_coefficient_α_eV_Å": 0, "conduction_spin_splitting_meV": 0, "conduction_spin_splitting_coefficient_α_eV_Å": 0}, "ground_state": {"method": "r²SCAN", "program": "dft", "energy_above_hull_meV_per_atom": 17, "magnetic_order": "none"}, "notes_on_the_results": {"notes": ["Without the coupling, neither edge is a threefold level that lies clear of the other bands, so no split-off energy is given.", "The remaining notes are on the crystal's structure and ground state.", "The crystal's relaxation began in space group Pnnn with 40 atoms in the primitive cell, and ended within 0.03 Å of the higher symmetry of space group P4_2/nnm.", "Learned potentials relaxed some other structures of this formula and put them higher, and DFT didn't calculate them, so one may still be lower."]}, "run_times": {"this_property": ["r²SCAN+SOC single point with band energies (40 atoms, 3×3×3 k-mesh, with a search for the band edges over many further k-points): 62 s on 16 vCPUs (AMD EPYC)."]}}